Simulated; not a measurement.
{"formula": "Co8NiSi4B2", "space_group": "I-42m", "property": "magnetic ground state among collinear orders", "method": {"name": "r²SCAN", "program": "dft", "known_error": "On metals of V to Ni other than oxides and halides in our tests, it told rightly whether a magnet has a net moment or is an antiferromagnet in 82 of 96, made strong magnets' net moments 14% too large on average, and gave moments to 13 of 22 that have no magnetic order. Its competing phases and elements may have used any of our builds. Put on one zero, their energies agreed within 0.13 meV per atom in nine of ten, but about one magnetic run in fifty ended in another state."}, "notes": ["The moments are spins alone, and a site's is that within a sphere whose radius is about 0.4 of its atom's shortest bond.", "The polarisation is averaged over about 0.1 eV.", "Moments that are too large can reverse the polarisation's sign, as they do in iron.", "r²SCAN puts the magnetic metals Cr, Fe and Co too low in energy beside many of their compounds, so one that has been made can seem unstable, most of all where that element is among its competing phases.", "In our tests r²SCAN made most magnetic metals' net moments too large, a few by over half. A weak moment can be several times too large, and even a large one may not be real."], "caution": "Some of these results are doubtful; see the notes after them.", "structure": {"cell": {"a": 8.487, "c": 4.173}, "sites": [["Co", "16j", 0.0767, 0.294, 0.2438], ["Ni", "2a", 0, 0, 0], ["Si", "8i", 0.1575, 0.1575, 0.705], ["B", "4c", 0, 0.5, 0]], "relaxed_in": "r²SCAN", "starting_structure": "a calculated one, made by putting other elements into a structure from the Materials Project or the Crystallography Open Database and relaxing it with the learned potential PET-OMat"}, "values": {"magnetic_order": "ferromagnetic", "kind_of_order_is_decided_in_this_method": true, "net_moment_μB_per_formula_unit": 6.77, "magnetisation_T": 0.53, "site_moments_μB": {"Co": 0.92, "Ni": 0.18, "Si": -0.04, "B": -0.04}, "spin_polarisation_at_fermi_level_percent": 19, "list_of_orders": [{"order": "parallel spins", "energy_meV_per_magnetic_atom": 0}, {"order": "spins opposed in none of the Co–Co pairs at 2.42 Å and 1/6 at 2.60 Å", "energy_meV_per_magnetic_atom": 21}, {"order": "spins opposed in none of the Co–Co pairs at 2.42 Å and 1/3 at 2.60 Å", "energy_meV_per_magnetic_atom": 32}, {"order": "spins opposed in half of the Co–Co pairs at 2.42 Å and 1/3 at 2.60 Å", "energy_meV_per_magnetic_atom": 44}, {"order": "spins opposed in all of the Co–Co pairs at 2.42 Å and 2/3 at 2.60 Å (0.7 μB on Co)", "energy_meV_per_magnetic_atom": 63}]}, "ground_state": {"method": "r²SCAN", "program": "dft", "energy_above_hull_meV_per_atom": 2}, "notes_on_the_results": {"notes": ["By their coarse meshes of k-points, the list's energies can be several meV off.", "This is the lowest state found from 12 collinear starts. The list's distances and energies, per Co, are from rougher runs with fewer k-points, on the structure relaxed from parallel spins. With the two compared states relaxed and with the full k-points, the best other state lies 18.1 meV per Co higher. The list leaves out further states, from +44 up."]}}